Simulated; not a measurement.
{"formula": "Cu2Al2Te3Se", "space_group": "C2", "property": "electronic permittivity and Born charges", "method": {"name": "HSE06 perturbation theory, with the ions held, on the structure from r²SCAN+rVV10", "program": "dft", "known_error": "In our tests of HSE06 on 19 crystals without moments, the electronic permittivity was typically 2% from the measured one, and at worst 35% too low."}, "notes": ["Those differ slightly, which adds to the error of any difference between the runs, and can by itself fail a check.", "The structure's stability wasn't tested in HSE06.", "The values leave out spin–orbit coupling.", "The remaining notes are on the crystal's structure and ground state.", "r²SCAN+rVV10 puts Cu's and Ag's filled d levels too high, so such a compound's gap is typically 0.6 to 1.1 eV too narrow, and can close."], "caution": "Some of these results are doubtful; see the notes after them.", "structure": {"cell": {"a": 13.076, "b": 5.901, "c": 5.909, "beta": 116.39}, "sites": [["Cu", "4c", 0.1195, 0, 0.8569], ["Al", "4c", 0.1204, 0.474, 0.3827], ["Te", "2a", 0, 0.7421, 0], ["Te", "4c", 0.2498, 0.7359, 0.7594], ["Se", "2b", 0, 0.236, 0.5]], "relaxed_in": "r²SCAN+rVV10", "starting_structure": "a calculated one from the Open Quantum Materials Database"}, "values": {"electronic_permittivity": null, "refractive_index": null, "principal_refractive_indices": null, "birefringence": null, "reflectance_below_the_gap": null, "electronic_polarisability_Å3_per_formula_unit": null, "electronic_permittivity_tensor": null, "born_charges_e": null}, "ground_state": {"method": "r²SCAN+rVV10", "program": "dft", "energy_above_hull_meV_per_atom": 13, "magnetic_order": "none"}, "notes_on_the_results": {"notes": ["The numbers that follow are only as calculated, and are too unsure to count as results. The response to a field didn't converge with the k-points of our usual mesh, nor with those of a finer one.", "Electronic permittivity ε∞, with the ions held: 7.40 along b, and from 7.40 to 7.46 in the plane of a and c, with a mean of 7.42. Well below the gap and above the vibrations, the mean gives a refractive index of 2.724, and the birefringence is 0.010.", "Born charges in e, as means over directions: Cu +0.81, Al +2.46, Te1 −1.50 (principal values −2.02, −1.43 and −1.06), Te2 −1.52 (principal values −2.10, −1.37 and −1.10), Se −1.99 (principal values −2.63, −1.83 and −1.51).", "Where the gap without exact exchange is narrow or closed, as it is here, HSE06's electronic permittivity can be far off."]}, "run_times": {"this_property": ["HSE06 single point (8 atoms, 36 k-points): 22 s on 16 vCPUs (AMD EPYC).", "HSE06 DFPT permittivity and Born charges with their ground state (8 atoms, 36 k-points): 13 min on 16 vCPUs (AMD EPYC).", "HSE06 DFPT permittivity and Born charges with their ground state (8 atoms, 147 k-points): 26 min on 32 vCPUs (AMD EPYC).", "r²SCAN DFPT permittivity and Born charges with their ground state (8 atoms, 36 k-points): 53 s on 16 vCPUs (AMD EPYC).", "r²SCAN DFPT permittivity and Born charges with their ground state, 2 runs (8 atoms): 20 s (147 k-points) and 50 s (128 k-points, 128-point k-mesh for the density and further k-points of its own for the field's response) on 16 vCPUs (AMD EPYC).", "Together these used 18 vCPU-hours."]}}